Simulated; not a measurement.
{"formula": "ScNiZnIn", "space_group": "F-43m", "property": "relaxed structure and formation energy", "method": {"name": "r²SCAN", "program": "dft", "known_error": "On alloys and other crystals with few anions or none in our tests, it missed measured formation enthalpies by 0.05 eV per atom and volumes by 1.5% on average. Its competing phases and elements may have used any of our builds. Put on one zero, their energies agreed within 0.13 meV per atom in nine of ten, but about one magnetic run in fifty ended in another state."}, "notes": ["A learned potential took the relaxation's first steps, and DFT finished it. No distortion of lower symmetry was looked for, except any that an order of spins or orbitals brings, so the crystal may be unstable against one.", "The hull is built from a list of measured and predicted phases of these elements, in the same method. Most of those were relaxed by a learned potential and then loosely by DFT, which in a few left the potential's cell as it was.", "In our tests the cohesive energies of 22 transition metals missed by 0.4 eV per atom on average, and a compound carries its elements' errors in proportion.", "The states at the Fermi level are averaged over about 0.1 eV.", "Our list of phases has no other structure of this formula, so none was compared."], "values": {"formation_energy_eV_per_atom": -0.384, "energy_above_hull_meV_per_atom": 72, "cohesive_energy_eV_per_atom": 3.52, "band_gap_eV": 0.0, "states_at_fermi_level_per_eV_per_atom": 0.45, "unenhanced_sommerfeld_coefficient_mJ_per_K2_per_mol_of_atoms": 1.06, "density_g_per_cm3": 7.27, "volume_Å3_per_atom": 16.2, "magnetic_order": "none", "dimensions_of_bonding": 3, "is_polar": false, "nearest_neighbours_Å": {"Ni–In": 2.76, "Sc–Ni": 2.76, "Sc–Zn": 2.76}, "neighbours": {"Sc": "4 Ni at 2.76 Å, 4 Zn at 2.76 Å and 6 In at 3.19 Å", "Ni": "4 Sc at 2.76 Å, 4 In at 2.76 Å and 6 Zn at 3.19 Å", "Zn": "4 Sc at 2.76 Å, 4 In at 2.76 Å and 6 Ni at 3.19 Å", "In": "4 Ni at 2.76 Å, 4 Zn at 2.76 Å and 6 Sc at 3.19 Å"}, "lowest_mixture_of_other_formulas": [{"formula": "Sc3Ni2In4", "space_group": "P-6", "share_of_atoms": 0.562, "formation_energy_eV_per_atom": -0.542, "structure_is_from": "our own calculations"}, {"formula": "ScNi2Zn3", "space_group": "Imm2", "share_of_atoms": 0.214, "formation_energy_eV_per_atom": -0.379, "structure_is_from": "our own calculations"}, {"formula": "ScNi4Zn8", "space_group": "I4/mmm", "share_of_atoms": 0.116, "formation_energy_eV_per_atom": -0.291, "structure_is_from": "Alexandria"}, {"formula": "ScNiZn4", "space_group": "P-62m", "share_of_atoms": 0.107, "formation_energy_eV_per_atom": -0.341, "structure_is_from": "our own calculations"}], "energy_above_that_mixture_meV_per_atom": 72}, "structure": {"cell": {"a": 6.376}, "sites": [["Sc", "4a", 0, 0, 0], ["Ni", "4c", 0.25, 0.25, 0.25], ["Zn", "4d", 0.75, 0.75, 0.75], ["In", "4b", 0.5, 0.5, 0.5]], "relaxed_in": "r²SCAN", "before_relaxation": {"source": "a calculated one from the Open Quantum Materials Database", "space_group": "F-43m", "cell": {"a": 6.429}, "sites": [["Sc", "4a", 0, 0, 0], ["Ni", "4c", 0.25, 0.25, 0.25], ["Zn", "4d", 0.75, 0.75, 0.75], ["In", "4b", 0.5, 0.5, 0.5]]}}, "notes_on_the_results": {"notes": ["The formation energy is relative to hcp Sc (ferromagnetic in r²SCAN, unlike the real metal; the moments lower that metal by about 40 meV per Sc atom), ferromagnetic fcc Ni, hcp Zn and tetragonal In.", "No lower state came from starting with parallel or opposed spins."]}, "run_times": {"relaxation_and_ground_state": ["The learned potential PET-OMat, first guess at the structure, which DFT may not use (4 atoms): 8 s on 4 vCPUs (AMD EPYC).", "r²SCAN single point, 7 runs: from 6 s (4 atoms, 8×8×8 k-mesh, spin-polarised, light settings) to 19 s (8 atoms, 256 k-points, spin-polarised, light settings) on 4 vCPUs (AMD EPYC), summing to 71 s.", "r²SCAN relaxation, 2 runs (4 atoms, 4 steps): 9 s (8×8×8 k-mesh) and 19 s (15×15×15 k-mesh) on 4 vCPUs (AMD EPYC).", "r²SCAN single point with band energies (4 atoms, 9×9×9 k-mesh, bands at 132 k-points): 10 s on 4 vCPUs (AMD EPYC).", "Together these used 7.8 vCPU-minutes."]}}